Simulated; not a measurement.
{"formula": "K2CaThF8", "space_group": "I-4m2", "property": "relaxed structure and formation energy", "method": {"name": "r²SCAN", "program": "our DFT code", "known_error": "On oxides and halides in our tests, it missed measured formation enthalpies by 0.07 eV per atom and volumes by 1% on average. Its competing phases and elements may have used any of our builds. Put on one zero, their energies agreed within 0.13 meV per atom in nine of ten, but about one magnetic run in fifty ended in another state."}, "notes": ["A learned potential took the relaxation's first steps, and DFT finished it. No distortion of lower symmetry was looked for, except any that an order of spins or orbitals brings, so the crystal may be unstable against one.", "The values with spin–orbit coupling rest on a further run, with no atom moved. All the others leave it out. In our tests on ThN and ThTe, the coupling raised the formation energy by 0.01 eV per atom in our DFT code, but by 0.06 and 0.03 in VASP.", "The hull is built from a list of measured and predicted phases of these elements, in the same method. Most of those were relaxed by a learned potential and then loosely by DFT, which in a few left the potential's cell as it was.", "In our tests the cohesive energies of Th to Cm missed by up to 1 eV per atom.", "A label such as K1 counts that element's sites, in the structure's order.", "The formation energy is relative to bcc K, fcc Ca, fcc Th and F₂ molecules.", "Our list of phases has no other structure of this formula, so none was compared.", "Thorium has no stable isotope, so this crystal is radioactive.", "The gap of a halide in r²SCAN is typically 25 to 35% too narrow, by our tests."], "values": {"formation_energy_eV_per_atom": -3.947, "energy_above_hull_meV_per_atom": 35, "cohesive_energy_eV_per_atom": 5.34, "band_gap_eV": 7.55, "gap_is_direct": true, "least_direct_gap_eV": 7.55, "density_g_per_cm3": 4.34, "volume_Å3_per_atom": 16.01, "magnetic_order": "none", "formation_energy_with_spin_orbit_eV_per_atom": -3.947, "band_gap_with_spin_orbit_eV": 7.54, "least_direct_gap_with_spin_orbit_eV": 7.54, "dimensions_of_bonding": 3, "is_polar": false, "nearest_neighbours_Å": {"Th–F": 2.35, "Ca–F": 2.42, "K–F": 2.62}, "neighbours": {"K1": "8 F at 2.62 Å [KF₈ cube]", "K2": "8 F at 2.64 Å [KF₈ cube]", "Ca": "8 F at 2.42 Å [CaF₈ cube]", "Th": "8 F at 2.35 Å [ThF₈ cube]", "F": "1 Th at 2.35 Å, 1 Ca at 2.42 Å and 2 K at 2.62 and 2.64 Å"}, "lowest_mixture_of_other_formulas": [{"formula": "K2ThF6", "space_group": "P-62m", "share_of_atoms": 0.75, "formation_energy_eV_per_atom": -3.894, "structure_is_from": "the Materials Project"}, {"formula": "CaF2", "space_group": "Fm-3m", "share_of_atoms": 0.25, "formation_energy_eV_per_atom": -4.245, "structure_is_from": "the Materials Project"}], "energy_above_that_mixture_meV_per_atom": 35}, "structure": {"cell": {"a": 5.875, "c": 11.13}, "sites": [["K", "2a", 0, 0, 0], ["K", "2c", 0, 0.5, 0.25], ["Ca", "2b", 0, 0, 0.5], ["Th", "2d", 0, 0.5, 0.75], ["F", "16j", 0.214, 0.2562, 0.6272]], "relaxed_in": "r²SCAN", "before_relaxation": {"source": "a calculated one from the Alexandria database", "space_group": "I-4m2", "cell": {"a": 5.957, "c": 11.233}, "sites": [["K", "2a", 0, 0, 0], ["K", "2c", 0, 0.5, 0.25], ["Ca", "2b", 0, 0, 0.5], ["Th", "2d", 0, 0.5, 0.75], ["F", "16j", 0.2125, 0.2579, 0.6278]]}}, "notes_on_the_results": {"notes": ["Through its 8 F, Ca shares edges with 4 Th. Through its 8 F, Th shares edges with 4 Ca. That count leaves out K.", "No moments survive from a start with parallel spins.", "The band gap is direct, at Γ."]}, "run_times": {"relaxation_and_ground_state": ["The learned potential PET-MAD, first guess at the structure, which DFT may not use (12 atoms): 13 s on 4 vCPUs (AMD EPYC).", "Our DFT code, r²SCAN single point, 3 runs (12 atoms): from 7 s (32 k-points) to 20 s (75 k-points, spin-polarised) on 4 vCPUs (Intel Xeon), summing to 40 s.", "Our DFT code, r²SCAN relaxation (12 atoms, 75 k-points, 5 steps): 22 s on 4 vCPUs (Intel Xeon).", "Our DFT code, r²SCAN single point with band energies, 2 runs (12 atoms, 75 k-points): 12 s (bands at 3 k-points) and 27 s (bands at 49 k-points) on 4 vCPUs (Intel Xeon).", "Our DFT code, r²SCAN+SOC single point with band energies (12 atoms, 32 k-points, bands at 8 k-points): 29 s on 4 vCPUs (Intel Xeon).", "Together these used 9.5 vCPU-minutes."]}}